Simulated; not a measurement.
{"material": "amorphous Al₂O₃ on monolayer WS₂", "family": "amorphous insulators on monolayer channels", "design": {"channel": "WS2", "host": "Al", "guest": null, "share": 0.3, "nitrogen": 0}, "what": "one periodic stack of amorphous Al₂O₃ and monolayer WS₂, with two interfaces", "formula": "Al54W12H8O85S24", "method": "A stack is periodic, with one perfect trigonal prismatic sheet of 12 formula units between the two faces of a film of the insulator. The film was melted and quenched alone by the learned potential PET-MAD, with every mass set to 25 u, and four hydrogens on each face, which extra anions balance (two H₂O in an oxide). Restraints kept it within 21 Å, the anions apart, and each hydrogen on an anion near its face. That potential, with D3's dispersion, laid the sheet on the film and set the stack's height. Then r²SCAN+rVV10 relaxed its atoms for up to about eight steps at Γ, and r²SCAN at one other k-point lined up the sheet and the film's middle by the potentials at their atoms. The insulator's edges are medians over 6 cells of the glass alone, which PET-MAD quenched and r²SCAN relaxed. They are from PBE0 with 1/ε∞ of exact exchange, in one snapshot of PET-MAD's zero-point and 300 K vibrations. The sheet is cut from the 2H crystal, as r²SCAN+rVV10 relaxes that. Its edges are the free sheet's in HSE06, each moved as spin–orbit coupling moves r²SCAN's. The code is our DFT code, but for the crystal, the spin–orbit shifts and the glass's ε∞, which are VASP's.", "check_against_measurements": {"summary": "This method failed its check, against 20 barriers for holes by photoemission on MoS₂ and WS₂ of one or more layers. A change of insulator was 1.31 eV off (root mean square), where 0.5 was allowed and predicting no change gives 1.28. The values were 1.0 eV off, and the worst, one each of TiO₂ and ZnO, 2.5 eV. Three changes of channel on silica were 0.95 eV off, against 0.57. Six conduction edges by internal photoemission were from 0.4 eV too low to 1.4 eV too high. These figures are from before hydrogen was tethered to the anions in the melt. The channel's gap, which the barrier for electrons subtracts, is unchecked, as are the density, the permittivity and the bonds.", "properties": {}}, "caveats": ["The barriers rest on the dipoles of the film's faces, which the potential and the assumed amount of hydrogen set, and the standard errors leave that out. The potential feels no long-range field, and nothing keeps a film unpolarised. So a stack's barriers are for the film's middle, between faces whose own can differ by 2 eV. An insulator that is grown on a sheet may meet it quite differently, and its screening of the sheet's gap isn't included.", "A stack has a gap if r²SCAN gives it over 0.3 eV at its one k-point. The others are averaged in, and the mean is unsound if they are the majority.", "By our own rule, a cell is partly crystallised if its cations' strongest Bragg peak is over half a perfect crystal's. Glassy ones have 0.15 to 0.4 of it, and some lie between.", "The hybrid's gaps of these glasses can miss those of real films by about 2 eV either way. Silica's is 9.9 eV against a measured 8.9 (Afanas'ev and Stesmans, 2000).", "The quick quench leaves defects in some films, such as molecules of water, or silicon with under four anions."], "against_photoemission": "In this design's mean, the barrier for holes is 0.54 eV above one group's measured value.", "this_stack": {"electron_barrier_ev": 2.598, "hole_barrier_ev": 2.562, "r2scan_gap_at_one_k_point_ev": 2.007}, "mean_of_all_stacks": {"electron_barrier_ev": 1.828, "hole_barrier_ev": 3.332, "percent_with_a_gap": 100.0}, "partly_crystallised": false, "strongest_bragg_peak_of_the_cations": 0.191, "closest_pair_across_without_hydrogen": {"atoms": "S–O", "angstrom": 2.84}, "hydrogens_on_no_anion": 0, "quench_ps": 14.1, "structure_from_learned_potential": {"lattice_angstrom": [[10.97, 0.0, 0.0], [-5.485, 9.5, 0.0], [0.0, 0.0, 25.911]], "sites_fractional": [["W", 0.1772, 0.6801, 0.0584], ["S", 0.8442, 0.3472, 0.998], ["S", 0.8448, 0.3486, 0.1191], ["W", 0.3436, 0.0134, 0.0585], ["S", 0.0115, 0.68, 0.9977], ["S", 0.0113, 0.6808, 0.1185], ["W", 0.1791, 0.1799, 0.0586], ["S", 0.8445, 0.8479, 0.9975], ["S", 0.845, 0.847, 0.1174], ["W", 0.3443, 0.5135, 0.0583], ["S", 0.0129, 0.1815, 0.9992], ["S", 0.011, 0.1805, 0.1185], ["W", 0.5109, 0.8471, 0.0582], ["S", 0.1779, 0.5139, 0.998], ["S", 0.1775, 0.5135, 0.118], ["W", 0.5114, 0.3483, 0.0587], ["S", 0.1786, 0.014, 0.9977], ["S", 0.1771, 0.0127, 0.1187], ["W", 0.6778, 0.6806, 0.0578], ["S", 0.3448, 0.3472, 0.9982], ["S", 0.3444, 0.3479, 0.1189], ["W", 0.8447, 0.0138, 0.0583], ["S", 0.5104, 0.6803, 0.9979], ["S", 0.5112, 0.681, 0.1183], ["W", 0.6787, 0.1821, 0.0589], ["S", 0.3441, 0.8468, 0.9985], ["S", 0.3442, 0.8467, 0.1185], ["W", 0.8443, 0.514, 0.0583], ["S", 0.511, 0.1814, 0.999], ["S", 0.511, 0.1809, 0.119], ["W", 0.0118, 0.8471, 0.0577], ["S", 0.6774, 0.5138, 0.9979], ["S", 0.6783, 0.5157, 0.1187], ["W", 0.0104, 0.3477, 0.0584], ["S", 0.6782, 0.0161, 0.9985], ["S", 0.6779, 0.0139, 0.1185], ["O", 0.0694, 0.7912, 0.2465], ["O", 0.3367, 0.2904, 0.4121], ["Al", 0.3513, 0.4732, 0.7995], ["O", 0.1538, 0.1344, 0.8702], ["Al", 0.7663, 0.5816, 0.5786], ["O", 0.5758, 0.8737, 0.8922], ["Al", 0.0556, 0.2987, 0.7609], ["Al", 0.7987, 0.8999, 0.439], ["O", 0.0328, 0.5614, 0.3024], ["O", 0.3029, 0.0737, 0.3292], ["O", 0.9655, 0.3509, 0.7189], ["O", 0.3635, 0.2482, 0.6022], ["Al", 0.6301, 0.6917, 0.7564], ["O", 0.3573, 0.9037, 0.409], ["Al", 0.7813, 0.006, 0.7789], ["O", 0.0091, 0.887, 0.7119], ["O", 0.8247, 0.8973, 0.6037], ["Al", 0.5624, 0.595, 0.4966], ["Al", 0.6576, 0.4534, 0.2988], ["Al", 0.5217, 0.1988, 0.7106], ["O", 0.8338, 0.0032, 0.5008], ["O", 0.6227, 0.4164, 0.595], ["O", 0.552, 0.0143, 0.4873], ["O", 0.4316, 0.6049, 0.8503], ["Al", 0.6926, 0.0467, 0.885], ["O", 0.3645, 0.7229, 0.4642], ["O", 0.0351, 0.7884, 0.3554], ["Al", 0.6923, 0.1101, 0.677], ["Al", 0.5638, 0.1452, 0.8242], ["Al", 0.8233, 0.3587, 0.5148], ["Al", 0.0406, 0.865, 0.4165], ["O", 0.2768, 0.8431, 0.3036], ["O", 0.533, 0.0377, 0.7168], ["O", 0.8375, 0.2418, 0.3715], ["Al", 0.534, 0.8725, 0.4491], ["O", 0.7643, 0.4554, 0.3553], ["Al", 0.5252, 0.2442, 0.5615], ["O", 0.1174, 0.1651, 0.5294], ["O", 0.1167, 0.0651, 0.6298], ["O", 0.872, 0.0924, 0.8962], ["Al", 0.4059, 0.6087, 0.6805], ["Al", 0.7115, 0.8859, 0.6577], ["O", 0.796, 0.8482, 0.2299], ["O", 0.2438, 0.6507, 0.2182], ["O", 0.5223, 0.3658, 0.7024], ["O", 0.952, 0.9924, 0.3953], ["O", 0.6784, 0.3739, 0.2444], ["Al", 0.1683, 0.7945, 0.556], ["O", 0.6672, 0.5816, 0.7913], ["Al", 0.4977, 0.872, 0.7388], ["O", 0.541, 0.8362, 0.5566], ["Al", 0.4923, 0.4046, 0.6389], ["Al", 0.9888, 0.363, 0.4135], ["O", 0.7091, 0.6793, 0.5419], ["Al", 0.48, 0.3091, 0.4475], ["Al", 0.083, 0.456, 0.5766], ["O", 0.7324, 0.7543, 0.6998], ["O", 0.0693, 0.7297, 0.4522], ["O", 0.1513, 0.3543, 0.6065], ["O", 0.1251, 0.2471, 0.7054], ["O", 0.6276, 0.7756, 0.4718], ["Al", 0.5646, 0.4133, 0.7692], ["Al", 0.9198, 0.6896, 0.4908], ["Al", 0.3746, 0.6858, 0.5307], ["O", 0.1724, 0.876, 0.6152], ["O", 0.6791, 0.2291, 0.5473], ["O", 0.3293, 0.1029, 0.6916], ["O", 0.0228, 0.9605, 0.288], ["O", 0.2958, 0.7793, 0.8775], ["O", 0.1959, 0.6365, 0.5568], ["O", 0.6295, 0.1731, 0.8909], ["O", 0.4011, 0.3411, 0.8072], ["O", 0.6751, 0.0719, 0.8162], ["Al", 0.99, 0.0877, 0.8477], ["O", 0.4318, 0.1936, 0.5019], ["Al", 0.449, 0.7771, 0.8478], ["Al", 0.9818, 0.1811, 0.5049], ["O", 0.3741, 0.0613, 0.8315], ["Al", 0.3907, 0.026, 0.4687], ["O", 0.7007, 0.272, 0.6791], ["Al", 0.303, 0.0515, 0.6259], ["O", 0.775, 0.0257, 0.7096], ["O", 0.6828, 0.029, 0.6191], ["O", 0.097, 0.822, 0.8125], ["O", 0.8876, 0.9259, 0.8096], ["O", 0.8683, 0.7797, 0.4478], ["Al", 0.7175, 0.8515, 0.5439], ["Al", 0.3375, 0.2506, 0.344], ["O", 0.9774, 0.4391, 0.63], ["O", 0.8812, 0.6979, 0.6259], ["O", 0.6781, 0.9424, 0.4019], ["O", 0.4763, 0.5481, 0.6361], ["O", 0.1203, 0.5353, 0.4091], ["O", 0.1521, 0.2052, 0.347], ["O", 0.4618, 0.0787, 0.5967], ["Al", 0.1531, 0.9099, 0.3037], ["O", 0.179, 0.4136, 0.8022], ["O", 0.5462, 0.2162, 0.4121], ["O", 0.405, 0.5465, 0.5271], ["Al", 0.5782, 0.0264, 0.5608], ["O", 0.2328, 0.5543, 0.6826], ["O", 0.6147, 0.8359, 0.7805], ["Al", 0.9911, 0.0597, 0.3312], ["Al", 0.2785, 0.1613, 0.8238], ["Al", 0.1008, 0.3865, 0.6693], ["O", 0.9369, 0.1644, 0.7992], ["O", 0.1629, 0.0841, 0.7714], ["Al", 0.2139, 0.7083, 0.4311], ["O", 0.8316, 0.0425, 0.3055], ["O", 0.5726, 0.0589, 0.3286], ["Al", 0.3988, 0.9816, 0.3444], ["Al", 0.8742, 0.4247, 0.6863], ["O", 0.5884, 0.266, 0.7769], ["Al", 0.7235, 0.3089, 0.3943], ["Al", 0.1514, 0.0918, 0.702], ["O", 0.0424, 0.2446, 0.4412], ["O", 0.8582, 0.5582, 0.7134], ["Al", 0.2646, 0.8694, 0.8254], ["Al", 0.9081, 0.7941, 0.2564], ["Al", 0.871, 0.7119, 0.6929], ["O", 0.4471, 0.5707, 0.7446], ["Al", 0.0242, 0.9043, 0.7803], ["O", 0.5958, 0.4768, 0.4665], ["Al", 0.7214, 0.067, 0.3508], ["O", 0.8536, 0.5325, 0.5301], ["O", 0.4849, 0.3836, 0.3165], ["O", 0.2975, 0.899, 0.5154], ["O", 0.9677, 0.3306, 0.53], ["Al", 0.1506, 0.1676, 0.4191], ["Al", 0.9945, 0.8796, 0.6029], ["O", 0.8429, 0.3682, 0.4483], ["Al", 0.9228, 0.6068, 0.3318], ["O", 0.0108, 0.8074, 0.5418], ["O", 0.3775, 0.8219, 0.7906], ["O", 0.1834, 0.0259, 0.4357], ["O", 0.5194, 0.7964, 0.6817], ["Al", 0.159, 0.6926, 0.265], ["Al", 0.1904, 0.2233, 0.588], ["O", 0.8026, 0.6364, 0.2907], ["H", 0.7071, 0.7805, 0.2153], ["H", 0.2183, 0.5535, 0.2181], ["H", 0.6154, 0.2743, 0.242], ["H", 0.7981, 0.9752, 0.2763], ["H", 0.9134, 0.1159, 0.931], ["H", 0.2934, 0.7929, 0.9144], ["H", 0.5153, 0.6122, 0.8657], ["H", 0.5866, 0.1867, 0.9218]]}, "structure_after_r2scan": {"lattice_angstrom": [[10.97, 0.0, 0.0], [-5.485, 9.5, 0.0], [0.0, 0.0, 25.911]], "sites_fractional": [["W", 0.1986, 0.6888, 0.0606], ["S", 0.8645, 0.3561, 1.0], ["S", 0.8665, 0.3574, 0.1216], ["W", 0.3648, 0.0225, 0.061], ["S", 0.0322, 0.6888, 0.9996], ["S", 0.0327, 0.6897, 0.1209], ["W", 0.1998, 0.1893, 0.0604], ["S", 0.8658, 0.8564, 0.9992], ["S", 0.8674, 0.8565, 0.1199], ["W", 0.3652, 0.5224, 0.0602], ["S", 0.0335, 0.1902, 0.0004], ["S", 0.0322, 0.1894, 0.1208], ["W", 0.5317, 0.8559, 0.0606], ["S", 0.1988, 0.5227, 0.9994], ["S", 0.198, 0.5214, 0.1203], ["W", 0.5326, 0.3579, 0.0613], ["S", 0.2001, 0.0232, 0.9996], ["S", 0.198, 0.0222, 0.1213], ["W", 0.6993, 0.6899, 0.0601], ["S", 0.3664, 0.3564, 0.9999], ["S", 0.3649, 0.3564, 0.1214], ["W", 0.8655, 0.0227, 0.0603], ["S", 0.5319, 0.6895, 0.9998], ["S", 0.5322, 0.6894, 0.121], ["W", 0.6993, 0.1907, 0.0614], ["S", 0.3653, 0.8564, 0.0005], ["S", 0.3648, 0.8554, 0.1213], ["W", 0.8656, 0.5231, 0.0606], ["S", 0.5318, 0.1908, 0.0015], ["S", 0.5317, 0.19, 0.1219], ["W", 0.033, 0.8562, 0.0598], ["S", 0.6987, 0.5228, 0.0], ["S", 0.7, 0.5248, 0.1215], ["W", 0.0317, 0.3564, 0.0602], ["S", 0.6976, 0.0244, 0.0005], ["S", 0.6991, 0.0224, 0.1213], ["O", 0.0636, 0.7969, 0.2444], ["O", 0.3337, 0.2904, 0.4127], ["Al", 0.3463, 0.4692, 0.7994], ["O", 0.1512, 0.1311, 0.8696], ["Al", 0.7578, 0.5769, 0.5776], ["O", 0.5769, 0.8736, 0.8922], ["Al", 0.0505, 0.2952, 0.7605], ["Al", 0.7924, 0.8961, 0.4386], ["O", 0.0282, 0.5657, 0.299], ["O", 0.2993, 0.0774, 0.3289], ["O", 0.9596, 0.3467, 0.7187], ["O", 0.3556, 0.2425, 0.6013], ["Al", 0.6239, 0.6871, 0.756], ["O", 0.3439, 0.901, 0.408], ["Al", 0.7773, 0.0012, 0.778], ["O", 0.003, 0.8809, 0.7119], ["O", 0.8194, 0.894, 0.6035], ["Al", 0.555, 0.5913, 0.4962], ["Al", 0.6526, 0.4581, 0.2984], ["Al", 0.516, 0.1943, 0.7093], ["O", 0.8262, 0.999, 0.5008], ["O", 0.6147, 0.4108, 0.5939], ["O", 0.5388, 0.0093, 0.4866], ["O", 0.4288, 0.6031, 0.8495], ["Al", 0.6925, 0.0467, 0.8841], ["O", 0.3583, 0.7218, 0.4629], ["O", 0.0294, 0.7916, 0.3535], ["Al", 0.6871, 0.1062, 0.6755], ["Al", 0.5602, 0.1409, 0.823], ["Al", 0.817, 0.3562, 0.5137], ["Al", 0.0342, 0.8644, 0.4154], ["O", 0.2706, 0.8474, 0.3017], ["O", 0.5282, 0.0339, 0.7157], ["O", 0.8332, 0.2428, 0.3708], ["Al", 0.5293, 0.8703, 0.4492], ["O", 0.7637, 0.4621, 0.3538], ["Al", 0.5184, 0.2397, 0.5598], ["O", 0.1095, 0.1595, 0.5286], ["O", 0.1098, 0.0597, 0.6294], ["O", 0.872, 0.093, 0.8959], ["Al", 0.3992, 0.6037, 0.68], ["Al", 0.7055, 0.8808, 0.6571], ["O", 0.7873, 0.8508, 0.2296], ["O", 0.2441, 0.662, 0.2164], ["O", 0.5169, 0.3613, 0.7015], ["O", 0.9478, 0.9886, 0.3955], ["O", 0.6705, 0.3774, 0.2436], ["Al", 0.1587, 0.7859, 0.5574], ["O", 0.6628, 0.5778, 0.7903], ["Al", 0.4928, 0.8686, 0.7378], ["O", 0.5331, 0.8322, 0.5552], ["Al", 0.4847, 0.3988, 0.6379], ["Al", 0.9859, 0.3611, 0.4128], ["O", 0.6982, 0.675, 0.5428], ["Al", 0.4788, 0.3073, 0.4466], ["Al", 0.0755, 0.4496, 0.5759], ["O", 0.7269, 0.7504, 0.6998], ["O", 0.0627, 0.7256, 0.4498], ["O", 0.143, 0.3479, 0.606], ["O", 0.1195, 0.2424, 0.7052], ["O", 0.621, 0.771, 0.4708], ["Al", 0.5606, 0.4093, 0.7683], ["Al", 0.9163, 0.6858, 0.4895], ["Al", 0.3662, 0.6817, 0.5293], ["O", 0.1637, 0.8691, 0.616], ["O", 0.6726, 0.2253, 0.5457], ["O", 0.3238, 0.0989, 0.6907], ["O", 0.0185, 0.9658, 0.2871], ["O", 0.2996, 0.7796, 0.8774], ["O", 0.1879, 0.6302, 0.5565], ["O", 0.6281, 0.1712, 0.8897], ["O", 0.3972, 0.3378, 0.8065], ["O", 0.6717, 0.0678, 0.8154], ["Al", 0.9879, 0.0848, 0.8469], ["O", 0.4253, 0.1884, 0.5], ["Al", 0.4534, 0.7785, 0.8462], ["Al", 0.974, 0.1762, 0.5045], ["O", 0.3709, 0.0576, 0.8312], ["Al", 0.3708, 0.015, 0.469], ["O", 0.6955, 0.268, 0.678], ["Al", 0.2959, 0.0455, 0.625], ["O", 0.7676, 0.0202, 0.709], ["O", 0.6766, 0.0244, 0.6177], ["O", 0.0936, 0.8185, 0.8135], ["O", 0.8842, 0.9221, 0.8094], ["O", 0.863, 0.7772, 0.4481], ["Al", 0.7104, 0.8478, 0.5438], ["Al", 0.3343, 0.2542, 0.3442], ["O", 0.9722, 0.4352, 0.6297], ["O", 0.8718, 0.692, 0.6256], ["O", 0.6742, 0.9435, 0.4027], ["O", 0.4691, 0.5424, 0.6358], ["O", 0.1186, 0.5322, 0.4069], ["O", 0.1477, 0.2053, 0.3484], ["O", 0.4555, 0.0752, 0.5958], ["Al", 0.1493, 0.916, 0.3022], ["O", 0.1738, 0.4082, 0.8022], ["O", 0.5483, 0.2247, 0.4082], ["O", 0.3955, 0.5422, 0.5251], ["Al", 0.5707, 0.0226, 0.5593], ["O", 0.2265, 0.5489, 0.6826], ["O", 0.6087, 0.8313, 0.7809], ["Al", 0.9863, 0.0612, 0.332], ["Al", 0.2757, 0.1575, 0.8232], ["Al", 0.0941, 0.382, 0.6687], ["O", 0.9322, 0.1593, 0.7984], ["O", 0.1592, 0.079, 0.771], ["Al", 0.208, 0.7052, 0.4288], ["O", 0.8268, 0.0435, 0.3068], ["O", 0.564, 0.0503, 0.3275], ["Al", 0.3918, 0.9815, 0.344], ["Al", 0.8686, 0.4205, 0.6857], ["O", 0.5835, 0.2614, 0.776], ["Al", 0.7251, 0.3169, 0.393], ["Al", 0.1466, 0.0879, 0.7016], ["O", 0.0367, 0.2415, 0.4412], ["O", 0.8525, 0.5532, 0.7135], ["Al", 0.2614, 0.8649, 0.8257], ["Al", 0.9027, 0.7999, 0.2557], ["Al", 0.8643, 0.7062, 0.6926], ["O", 0.4411, 0.5672, 0.7444], ["Al", 0.0203, 0.8989, 0.7801], ["O", 0.5925, 0.4736, 0.4679], ["Al", 0.7144, 0.0667, 0.3513], ["O", 0.8474, 0.5295, 0.5297], ["O", 0.4792, 0.3897, 0.316], ["O", 0.2861, 0.8919, 0.517], ["O", 0.9598, 0.3255, 0.5295], ["Al", 0.1487, 0.1671, 0.4201], ["Al", 0.9862, 0.8739, 0.6025], ["O", 0.8424, 0.3719, 0.4474], ["Al", 0.9198, 0.6117, 0.3292], ["O", 0.0029, 0.801, 0.5417], ["O", 0.3743, 0.8193, 0.79], ["O", 0.1793, 0.0231, 0.4369], ["O", 0.514, 0.7911, 0.6815], ["Al", 0.1541, 0.6994, 0.2627], ["Al", 0.1824, 0.2173, 0.5873], ["O", 0.7972, 0.6406, 0.2889], ["H", 0.6929, 0.7792, 0.2212], ["H", 0.2361, 0.5715, 0.2209], ["H", 0.6093, 0.2774, 0.2416], ["H", 0.7946, 0.9795, 0.2767], ["H", 0.9113, 0.1128, 0.9307], ["H", 0.3001, 0.7946, 0.9141], ["H", 0.5083, 0.6058, 0.8667], ["H", 0.5872, 0.1877, 0.9204]]}, "definitions": "The barrier for holes is the channel's valence edge less the insulator's, and that for electrons is the insulator's conduction edge less the channel's. By our own rule, the glass's valence edge passes over one filled level for every 20 anions, which in oxides usually puts it 0.2 to 0.7 eV under the highest, and with nitrogen can put it further. Its conduction edge passes over up to as many empty levels that are spread over fewer than ten atoms.", "run_times": ["r²SCAN and HSE06 on the channel in our DFT code, 2 runs (3 to 12 atoms): 22 to 28 s each on 16 vCPUs (AMD EPYC, Intel Xeon).", "melt, quench and vibrations of the glass with PET-MAD, 6 runs (125 atoms): 1,840 to 2,189 s each on 4 vCPUs (Intel Xeon).", "r²SCAN relaxation of the glass in our DFT code, 6 runs (125 atoms): 111 to 282 s each on 16 vCPUs (AMD EPYC, Intel Xeon).", "levels of the glass in our DFT code, once with HSE06 and twice with dielectric-dependent PBE0, 6 runs (125 atoms): 141 to 354 s each on 16 vCPUs (AMD EPYC, Intel Xeon).", "melt and quench of the film with PET-MAD, 16 runs (147 atoms): 1,291 to 2,036 s each on 4 vCPUs (AMD EPYC, Intel Xeon).", "relaxation of the sheet on the film with PET-MAD and D3, 16 runs (183 atoms): 324 to 704 s each on 4 vCPUs (AMD EPYC, Intel Xeon).", "r²SCAN+rVV10 relaxation of the stack in our DFT code, 16 runs (183 atoms): 49 to 103 s each on 16 vCPUs (AMD EPYC, Intel Xeon)."]}